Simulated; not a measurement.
{"formula": "DyMgIn", "space_group": "P-62m", "property": "electron–phonon coupling and superconductivity", "method": {"name": "Harmonic phonons and their coupling to the electrons by linear response in r²SCAN, without spin–orbit coupling, and then the isotropic Eliashberg equations, with an assumed μ* of 0.13, the conventional value (arXiv:cond-mat/9604124), which we take at the phonons' root mean square energy", "program": "our DFT code", "known_error": "In our tests on 39 superconductors it gave 0.3 to 5.5 times the measured transition temperature, and typically 1.3 times, on 20 its λ was typically 1.5 times the value inferred from experiment, and a few metals that hardly superconduct, or don't, got transitions of up to 12 K, but no crystal in those tests has 4f moments."}, "notes": ["The mesh of phonons stands for a supercell 14 Å wide. The electrons' smearing of 0.4 eV, with which the phonons were calculated, can hide a weak charge-density wave. For the sums over the Fermi surface, the phonons and their coupling were interpolated onto a much denser mesh.", "The 4f moments of Dy, which would break the pairs and could remove any transition, are left out.", "A transition temperature of zero means that none was found down to 0.1 K.", "The remaining notes are on the crystal's structure and ground state.", "Dy is calculated as trivalent, with its 4f electrons held in the core, so their moment and levels are left out. Its PAW file is pslibrary's, regenerated with an added f projector that was set by agreement with VASP."], "caution": "Some of these results are doubtful; see the notes after them.", "structure": {"cell": {"a": 7.496, "c": 4.658}, "sites": [["Dy", "3f", 0.4348, 0, 0], ["Mg", "3g", 0.7587, 0, 0.5], ["In", "1a", 0, 0, 0], ["In", "2d", "1/3", "2/3", 0.5]], "relaxed_in": "r²SCAN", "starting_structure": "a calculated one from the Materials Project"}, "values": {"electron_phonon_coupling_lambda": 0.09, "lambda_by_the_element_that_moves": {"Dy": 0.04, "Mg": 0.01, "In": 0.04}, "three_lowest_branches_share_of_lambda_percent": 21, "most_strongly_coupled_share_of_the_zone_that_gives_half_of_lambda_percent": 15, "superconducting_temperature_without_4f_moments_K": 0.0, "superconducting_temperature_at_other_mu_star_without_4f_moments_K": {"0.10": 0, "0.16": 0}, "superconducting_temperature_anisotropic_without_4f_moments_K": 0.0, "sommerfeld_coefficient_with_phonon_enhancement_mJ_per_K2_per_mol_of_formula_units": 0.98, "states_of_both_spins_at_fermi_level_per_eV_per_atom": 0.13, "plasma_energy_eV": 1.8, "root_mean_square_fermi_speed_1e6_m_per_s": 0.49, "coupling_weighted_logarithmic_mean_phonon_energy_meV": 12, "coupling_weighted_root_mean_square_phonon_energy_meV": 14, "lambda_times_mean_square_phonon_energy_meV2": 19, "phonon_energy_below_which_half_of_lambda_lies_meV": 12, "highest_phonon_energy_meV": 36}, "ground_state": {"method": "r²SCAN", "program": "our DFT code", "energy_above_hull_meV_per_atom": 0, "magnetic_order_without_4f_moments": "none"}, "notes_on_the_results": {"notes": ["With an eighth of the points on the mesh for the Fermi surface, λ comes out 2% lower. The full mesh's density of states is within 3% of the converged one. The phonons' own mesh wasn't refined. At q = (0, 0, 0.5) and q = (0.5, 0, 0.5) in the reciprocal axes of the cell that is given, where a distortion would double the primitive cell, the phonons are merely interpolated, so an instability there could be missed.", "The remaining notes are on the crystal's structure and ground state.", "Learned potentials relaxed some other structures of this formula and put them higher, and DFT didn't calculate them, so one may still be lower."]}, "run_times": {"this_property": ["Our DFT code, r²SCAN single point, 2 runs (9 atoms): 9 s (45 k-points) and 31 s (539 k-points) on 4 vCPUs (AMD EPYC).", "Our DFT code, r²SCAN relaxation (9 atoms, 200 k-points, 2 steps): 14 s on 4 vCPUs (AMD EPYC).", "Our DFT code, r²SCAN DFPT electron–phonon coupling with its ground state, Boltzmann resistivity and Eliashberg equations (9 atoms, 96 k-points, 12-point q-mesh, 2,592-point fine k- and q-mesh): 15 min on 60 vCPUs (Intel Xeon).", "Together these used 15 vCPU-hours."]}}